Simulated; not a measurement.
{"formula": "YRhPdAu", "space_group": "Pmmm", "property": "Mössbauer parameters", "of": {"nucleus": "197Au"}, "method": {"name": "r²SCAN", "program": "dft", "known_error": "Those of linear gold(I) were 11 to 38% too small, and those of square-planar gold(III) up to 1.9 mm/s off, most of all where the measured one is near zero."}, "notes": ["Spin–orbit coupling is left out, which can move the gradients at and beside Au. In our tests it moved some heavy elements' by next to nothing, and Bi's in Bi₂Se₃ by over half.", "The line was fitted to shifts from −1.47 to +2.45 mm/s, so one outside that range may be further off."], "structure": {"cell": {"a": 3.931, "b": 4.164, "c": 4.255}, "sites": [["Y", "1a", 0, 0, 0], ["Rh", "1f", 0.5, 0.5, 0], ["Pd", "1d", 0.5, 0, 0.5], ["Au", "1g", 0, 0.5, 0.5]], "relaxed_in": "r²SCAN", "starting_structure": "a calculated one from the Alexandria database"}, "values": {"sites": {"Au": {"isomer_shift_mm_per_s": null, "quadrupole_splitting_mm_per_s": -1.65, "Vzz_1e21_V_per_m2": -15.1, "asymmetry": 0.46, "Vzz_axis": "along a"}}}, "ground_state": {"method": "r²SCAN", "program": "dft", "energy_above_hull_meV_per_atom": 9, "magnetic_order": "none"}, "notes_on_the_results": {"notes": ["The parameters are for atoms at rest. Velocities are for the γ ray of 77.3 keV. The splitting has the sign of eQVzz, for the ground level's tabulated quadrupole moment Q of +547 mb (Stone, IAEA, INDC(NDS)-0833, 2021).", "At Au the isomer shift comes out as +3.32 mm/s.", "By Löwdin's projections in the DFT code, Au's d orbitals hold 9.62 electrons, and dxy + dx²−y² − (dxz + dyz)/2 − dz² is −0.02, with z along the axis of Vzz. These counts move charge from anions to cations, so they compare only between sites with like neighbours, and to about 0.03 electron. A positive imbalance makes Vzz more positive, but uneven p orbitals, which aren't counted, often outweigh it.", "The isomer shift is against a source in Pt, from the density at the nucleus by a straight line that is fitted to the measured shifts of 12 sites. It misses those by nearly a fifth of their range, so the shift isn't given as a value."]}, "run_times": {"this_property": ["r²SCAN single point with electric field gradients (4 atoms, 14,364 k-points): 2.8 min on 4 vCPUs (Intel Xeon).", "r²SCAN single point with electric field gradients on a coarser k-mesh as a check (4 atoms, 5,460 k-points): 89 s on 4 vCPUs (Intel Xeon).", "r²SCAN single point (4 atoms, 2,904 k-points): 36 s on 4 vCPUs (AMD EPYC).", "Together these used 20 vCPU-minutes."]}}